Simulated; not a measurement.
{"formula": "C6H8O6U", "space_group": "P-1", "property": "effective masses", "method": {"name": "r²SCAN+rVV10 without spin–orbit coupling or phonons, as the bare bands' conductivity masses, averaged over each edge's carriers at 300 K", "program": "The DFT code and BoltzTraP2 26.3.1"}, "notes": ["A carrier's mass is the harmonic mean over directions.", "The distance to the next band is the least at one k-point, among the states within 0.1 eV of the edge.", "A density-of-states mass gives the effective density of states at 300 K, and can lie under the conductivity mass where a band isn't parabolic.", "Values are capped at 50 mₑ. A heavier mass is only rough, and the interpolation's noise can make it far too light.", "In reality an actinide's 5f bands are much changed by spin–orbit coupling and by correlation, which are left out, so the figures for any edge that is made of them are only a rough guide.", "Coordinates of k are in the reciprocal axes of the conventional cell.", "The remaining notes are on the crystal's structure and ground state.", "The gap in r²SCAN+rVV10 is typically 20 to 30% too narrow, by our tests.", "With spin–orbit coupling a gap in r²SCAN+rVV10 is usually too narrow, so it needn't be nearer the real one than the gap without."], "caution": "Some of these results are doubtful; see the notes after them.", "values": {"electron_mass_mₑ": "over 50", "electron_masses_by_direction_mₑ": {"at 4° from the normal to the ab plane": "over 50", "at 4° from a": "over 50", "at 2° from the normal to the ac plane": "over 50"}, "electron_density_of_states_mass_mₑ": 34, "effective_density_of_conduction_states_at_300_K_per_cm3": 5e+21, "conduction_bottom_at": "zone-boundary point k = (0, 0.5, 0)", "distance_to_the_next_conduction_band_eV": 0.05, "hole_mass_mₑ": 22, "hole_masses_by_direction_mₑ": {"at 26° from [1−11]": 17, "at 11° from [110]": 19, "at 19° from [1−1−1]": 35}, "hole_density_of_states_mass_mₑ": 16, "effective_density_of_valence_states_at_300_K_per_cm3": 1.5e+21, "valence_top_at": "zone-boundary point k = (0.5, 0, 0.5)", "distance_to_the_next_valence_band_eV": 0.0}, "structure": {"cell": {"a": 5.401, "b": 8.848, "c": 9.219, "alpha": 86.93, "beta": 80.75, "gamma": 79.88}, "sites": [["U", "2i", 0.0612, 0.013, 0.2691], ["H", "2i", 0.0354, 0.4939, 0.8326], ["H", "2i", 0.1089, 0.4169, 0.5998], ["H", "2i", 0.2143, 0.5866, 0.9313], ["H", "2i", 0.3402, 0.532, 0.3752], ["H", "2i", 0.3705, 0.334, 0.0549], ["H", "2i", 0.3764, 0.2797, 0.6169], ["H", "2i", 0.4569, 0.3327, 0.8617], ["H", "2i", 0.3983, 0.6162, 0.6225], ["C", "2i", 0.1101, 0.4903, 0.9363], ["C", "2i", 0.1759, 0.2011, 0.9425], ["C", "2i", 0.1862, 0.2422, 0.4462], ["C", "2i", 0.2956, 0.341, 0.9513], ["C", "2i", 0.2777, 0.35, 0.5358], ["C", "2i", 0.4468, 0.4538, 0.4486], ["O", "2i", 0.0491, 0.1936, 0.8399], ["O", "2i", 0.0926, 0.127, 0.5109], ["O", "2i", 0.206, 0.094, 0.0379], ["O", "2i", 0.197, 0.2572, 0.3099], ["O", "2i", 0.2436, 0.8757, 0.7356], ["O", "2i", 0.366, 0.9016, 0.2779]], "relaxed_in": "r²SCAN+rVV10", "starting_structure": "a measured one from the Crystallography Open Database"}, "ground_state": {"method": "r²SCAN+rVV10", "program": "dft", "energy_above_hull_meV_per_atom": 131, "magnetic_order": "none"}, "notes_on_the_results": {"notes": ["The conduction band comes within 0.02 eV of its bottom at the zone-boundary point k = (0.5, 0, 0.5) too.", "Electrons, whose edge lies at the zone-boundary point k = (0, 0.5, 0): 800 mₑ at 4° from the normal to the ab plane, 3400 at 4° from a and 25000 at 2° from the normal to the ac plane, with a harmonic mean of 1900. Their band comes within 0.02 eV of that edge at the zone-boundary point k = (0.5, 0, 0.5), where the gap counts as direct. Their density-of-states mass, with all bands and valleys, is 34.1 mₑ. At the edge's own wavevector, the next band lies 0.06 eV higher. Among the states within 0.1 eV of the edge, that vertical distance falls to about 0.05 eV.", "HSE06 puts the valence top at zone-boundary point k = (0, 0.5, 0), so the holes' masses may differ from these."], "on_the_method": {"known_error": "We have no test on bands as narrow as its electrons' and holes', whose masses depend strongly on the functional, and whose real carriers often hop as small polarons."}}, "run_times": {"this_property": ["r²SCAN+rVV10 single point with band energies, 5 runs (42 atoms, 24 k-points): from 11 s (bands at 1 k-point) to 67 s (bands at 320 k-points) on 16 vCPUs (AMD EPYC), summing to 3.3 min.", "BoltzTraP2, band interpolation and Boltzmann transport (42 atoms, 15 bands, 270 irreducible k-points): 5 s on 4 vCPUs (AMD EPYC).", "Together these used 54 vCPU-minutes."]}}